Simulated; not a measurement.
{"formula": "V4OF11", "space_group": "P1", "property": "relaxed structure and formation energy", "method": {"name": "r²SCAN+U (U = 1 eV on V)", "program": "dft", "known_error": "On oxides and halides with a U in our tests, it missed measured formation enthalpies by 0.03 eV per atom and volumes by 1% on average. Its competing phases and elements may have used any of our builds. Put on one zero, their energies agreed within 0.13 meV per atom in nine of ten, but about one magnetic run in fifty ended in another state."}, "notes": ["The hull is built from a list of measured and predicted phases of these elements, in the same method. Most of those were relaxed by a learned potential and then loosely by DFT, which in a few left the potential's cell as it was.", "The energies of the metals with a U, and of O₂, F₂ and Cl₂, each have a shift that is fitted to measured formation enthalpies.", "In our tests on fluorides of Cr and Co, the method favoured the metal's higher valence by about 0.2 eV per metal atom, which bears on the energy above the hull.", "A label such as V1 counts that element's sites, in the structure's order.", "The formation energy is relative to V's fitted energy, O₂'s fitted energy and F₂'s fitted energy.", "In our tests on five chlorides and bromides, the gap in r²SCAN with a U was up to 1.5 eV too narrow. We have tested no fluoride, whose gap may be several eV too narrow.", "r²SCAN+U can choose the wrong magnetic order, or give one to a crystal that really has none."], "caution": "Some of these results are doubtful; see the notes after them.", "structure": {"cell": {"a": 5.057, "b": 5.359, "c": 7.389, "alpha": 93.28, "beta": 90.02, "gamma": 90.48}, "sites": [["V", "1a", 0, 0, 0], ["V", "1a", -0.0017, 0.0002, 0.5007], ["V", "1a", 0.4717, 0.4816, 0.506], ["V", "1a", 0.5008, 0.5011, 0.0008], ["O", "1a", 0.222, 0.2933, 0.545], ["F", "1a", 0.108, 0.9891, 0.2499], ["F", "1a", 0.1914, 0.6834, 0.9418], ["F", "1a", 0.296, 0.7971, 0.5584], ["F", "1a", 0.3099, 0.1828, 0.9425], ["F", "1a", 0.389, 0.5013, 0.2496], ["F", "1a", 0.6133, 0.5055, 0.7508], ["F", "1a", 0.689, 0.8199, 0.057], ["F", "1a", 0.7057, 0.2017, 0.4402], ["F", "1a", 0.7839, 0.6939, 0.4513], ["F", "1a", 0.81, 0.3177, 0.0568], ["F", "1a", 0.887, 0.0044, 0.7498]], "relaxed_in": "r²SCAN+U (U = 1 eV on V)", "before_relaxation": {"source": "a calculated one from the Materials Project", "space_group": "P1", "cell": {"a": 5.051, "b": 5.303, "c": 7.369, "alpha": 94.32, "beta": 90.19, "gamma": 90.63}, "sites": [["V", "1a", 0, 0, 0], ["V", "1a", 0.0095, 0.0152, 0.5032], ["V", "1a", 0.482, 0.4889, 0.5046], ["V", "1a", 0.5007, 0.501, 0.0007], ["O", "1a", 0.2132, 0.2903, 0.5425], ["F", "1a", 0.1145, 0.9834, 0.2475], ["F", "1a", 0.1802, 0.6884, 0.9401], ["F", "1a", 0.295, 0.7971, 0.5682], ["F", "1a", 0.3194, 0.1876, 0.9417], ["F", "1a", 0.3826, 0.5038, 0.2471], ["F", "1a", 0.6213, 0.5006, 0.7534], ["F", "1a", 0.6795, 0.8154, 0.0569], ["F", "1a", 0.7062, 0.2052, 0.434], ["F", "1a", 0.7877, 0.7087, 0.4525], ["F", "1a", 0.821, 0.3123, 0.059], ["F", "1a", 0.8813, 0.0116, 0.7518]]}}, "values": {"formation_energy_eV_per_atom": -3.115, "energy_above_hull_meV_per_atom": 1, "band_gap_eV": 1.09, "density_g_per_cm3": 3.56, "volume_Å3_per_atom": 12.49, "magnetic_order": "ferromagnetic", "kind_of_order_is_decided_in_this_method": true, "net_moment_μB_per_formula_unit": 7.0, "dimensions_of_bonding": 3, "is_polar": true, "nearest_neighbours_Å": {"V–O": 1.65, "V–F": 1.9}, "neighbours": {"V1 and V4": "6 F at 1.90 to 1.99 Å [VF₆ octahedron]", "V2": "5 F at 1.91 to 1.98 Å and 1 O at 1.94 Å [VF₅O octahedron]", "V3": "1 O at 1.65 Å and 5 F at 1.94 to 1.99 Å [VOF₅ octahedron, uneven bonds, angles 84 to 98°]", "O": "2 V at 1.65 and 1.94 Å (155° apart)", "F1, F2, F3, F4, F5, F6, F7, F8, F9, F10 and F11": "2 V at 1.90 to 1.99 Å (141 to 150° apart)"}, "shortest_distances_of_other_pairs_Å": {"V–V": 3.5}, "lowest_mixture_of_other_formulas": [{"formula": "VF3", "space_group": "R-3c", "share_of_atoms": 0.5, "formation_energy_eV_per_atom": -3.192}, {"formula": "V2OF5", "space_group": "C2", "share_of_atoms": 0.5, "formation_energy_eV_per_atom": -3.04, "structure_is_from": "the Materials Project"}], "energy_above_that_mixture_meV_per_atom": 1}, "notes_on_the_results": {"notes": ["DFT reaches this structure both by itself and after a learned potential has taken the relaxation's first steps. No distortion of lower symmetry was looked for, except any that an order of spins or orbitals brings, so the crystal may be unstable against one.", "Through their 6 F, V1 and V4 each share corners with 6 V (V–F–V 141 to 150°). Through their 1 O and 5 F, V2 and V3 each share corners with 6 V (V–O/F–V 141 to 155°).", "Another structure of this formula, one from the Materials Project in space group C2, lies 2 meV per atom below the crystal, which counts as a tie, and has nearly the same volume.", "Occupations of the d shells' natural orbitals, out of 1 for each spin, with U = 1 eV on V: V1, majority 0.98, 0.97, 0.22, 0.18, 0.14 and minority 0.18, 0.16, 0.09, 0.07, 0.06; V2, majority 0.95, 0.94, 0.21 × 2, 0.14 and minority 0.19, 0.18, 0.09, 0.07 × 2; V3, majority 0.98, 0.37, 0.35, 0.30, 0.19 and minority 0.28, 0.18 × 2, 0.17, 0.07; V4, majority 0.99, 0.98, 0.21, 0.18, 0.14 and minority 0.18, 0.16, 0.09, 0.07, 0.06.", "The electrons with a U may settle in several states, and this is the lowest that a search found in this cell.", "Whether the band gap is direct is left open, since the calculated cell is nearly 2 copies of a smaller one, whose bands it folds together."]}, "run_times": {"relaxation_and_ground_state": ["The learned potential PET-OMat, first guess at the structure, which DFT may not use (16 atoms): 14 s on 4 vCPUs (AMD EPYC).", "r²SCAN+U single point, 5 runs (16 atoms): from 14 s (24 k-points, spin-polarised, light settings) to 55 s (36 k-points, spin-polarised) on 4 vCPUs (AMD EPYC), summing to 2.6 min.", "r²SCAN+U single point, 48 runs (spin-polarised): from 15 s (16 atoms, 54 k-points, light settings) to 3.5 min (32 atoms, 96 k-points) on 16 vCPUs, summing to 33 min.", "r²SCAN+U search for the lowest filling of the orbitals, 3 runs (16 atoms, spin-polarised, light settings): from 70 s (18 k-points) to 5.0 min (12 k-points) on 4 vCPUs (AMD EPYC), summing to 8.5 min.", "r²SCAN+U relaxation, 6 runs (spin-polarised): from 47 s (16 atoms, 54 k-points, 6 steps) to 89 s (16 atoms, 90 k-points, 11 steps) on 16 vCPUs (AMD EPYC), summing to 6.4 min.", "r²SCAN+U single point with band energies, 2 runs (16 atoms, 192 k-points, spin-polarised): 33 s (bands at 14 k-points) and 47 s (bands at 132 k-points) on 16 vCPUs (AMD EPYC).", "Together these used 12 vCPU-hours."]}}